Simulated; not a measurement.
{"formula": "BaZr(BO3)2", "space_group": "R-3c", "property": "dielectric response", "method": {"name": "r²SCAN perturbation theory, at 0 K", "program": "dft", "known_error": "In our tests against measurements, in r²SCAN, electronic permittivities under 5, in transition metals' compounds, were typically 10% off (4 crystals), and static ones under 20 were 4% off (85, mostly measured at room temperature)."}, "notes": ["The indices and the reflectance, at normal incidence, hold well below the gap and above the vibrations, and the polarisability is by Clausius and Mossotti's relation. A single permittivity is a mean over directions, and the single index and the reflectance follow from the mean electronic permittivity. The principal indices are listed lowest first, and the birefringence is their spread.", "Tensors have x along a and y in the plane of a and b, and a Born tensor is that of the atom at its site's listed position, with a row for each direction of the field.", "The listed frequencies are harmonic, at Γ and transverse, with each degenerate set given once. Stability away from Γ wasn't calculated.", "The remaining notes are on the crystal's structure and ground state.", "The gap in r²SCAN is typically 20 to 30% too narrow, by our tests."], "structure": {"cell": {"a": 5.173, "c": 34.043}, "sites": [["Ba", "6a", 0, 0, 0.25], ["Zr", "6b", 0, 0, 0], ["B", "12c", 0, 0, 0.1309], ["O", "36f", 0.0347, 0.459, 0.2968]], "relaxed_in": "r²SCAN", "starting_structure": "a measured one from the Crystallography Open Database"}, "values": {"static_permittivity": 12.5, "electronic_permittivity": 3.27, "ionic_permittivity": 9.23, "refractive_index": 1.81, "principal_refractive_indices": [1.713, 1.855, 1.855], "birefringence": 0.142, "reflectance_below_the_gap": 0.083, "electronic_polarisability_Å3_per_formula_unit": 13.5, "static_permittivity_tensor": [[12.0, 0, 0], [0, 12.0, 0], [0, 0, 13.5]], "electronic_permittivity_tensor": [[3.44, 0, 0], [0, 3.44, 0], [0, 0, 2.94]], "born_charges_e": [{"site": "Ba", "mean": 2.74, "tensor": [[2.65, 0, 0], [0, 2.65, 0], [0, 0, 2.93]]}, {"site": "Zr", "mean": 5.24, "tensor": [[5.5, -0.33, 0], [0.33, 5.5, 0], [0, 0, 4.71]]}, {"site": "B", "mean": 2.43, "tensor": [[3.34, -0.21, 0], [0.21, 3.34, 0], [0, 0, 0.59]]}, {"site": "O", "mean": -2.14, "tensor": [[-2.84, -0.79, 0.75], [-0.77, -2.11, 0.17], [0.54, 0, -1.47]]}], "infrared_active_frequencies_cm-1": [58, 79, 104, 197, 210, 235, 309, 329, 335, 608, 612, 719, 991, 1232, 1241], "permittivity_that_each_adds": [0.0, 2.61, 1.55, 0.15, 0.37, 0.04, 3.05, 0.02, 0.65, 0.01, 0.05, 0.09, 0.02, 0.6, 0.01], "other_optical_frequencies_cm-1": [61, 94, 110, 114, 140, 151, 154, 195, 348, 368, 379, 381, 425, 621, 624, 741, 747, 753, 1001, 1020, 1022, 1244, 1253], "highest_polar_longitudinal_frequency_cm-1": 1400}, "measured": ["Measured on BaZr(BO3)2 (phase not stated): static permittivity 7 (ceramic, commercial LTCC product)."], "ground_state": {"method": "r²SCAN", "program": "dft", "energy_above_hull_meV_per_atom": 0, "magnetic_order": "none"}, "notes_on_the_results": {"notes": ["Of the 9.23 that the ions add to the mean permittivity, 3.05 comes from the vibration at 309 cm⁻¹ (kinetic energy 62% O and 36% Zr), 2.61 from that at 79 cm⁻¹ (47% O and 44% Ba) and 1.55 from that at 104 cm⁻¹ (59% Ba, 19% Zr and 19% O). The polar vibrations' mean frequency, weighted by what each adds and taken over inverse squares, is 122 cm⁻¹.", "The lowest optical vibration's kinetic energy is 46% O and 44% Zr, and the highest one's 74% B and 26% O.", "The structure's symmetry forbids piezoelectricity."]}, "run_times": {"this_property": ["r²SCAN DFPT Γ-point phonons, permittivity and Born charges with their ground state (20 atoms, 49 k-points): 4.3 min on 16 vCPUs (AMD EPYC)."]}}